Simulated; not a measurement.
{"formula": "BiSb3Se6", "space_group": "P2_1/m", "property": "point defect", "of": {"defect": "Sn on Bi's site"}, "method": {"name": "r²SCAN+rVV10 supercell at one k-point, searched from several starting structures in PBEsol, corrected for its size, and set against HSE06's band edges", "program": "VASP 6.6.1, with our DFT code for the band edges and the permittivity, and pydefect 0.10.1 for the correction"}, "notes": ["Charges from +1 to −1 were calculated, in a supercell of 60 atoms whose images lie 11.9 Å apart. There, at one mean-value k-point, away from Γ, VASP relaxed ten defect structures with PBEsol, and then, with r²SCAN+rVV10, the best at each charge that the defect held. A relaxation stops, often at its first step in the second functional, once it is predicted to gain under 4 meV more in the first or 8 meV in the second, and that gain is counted. One that runs out of steps may have up to 50 meV left. The size correction (after Kumagai and Oba) uses a static permittivity of 31 to 135 by axis.", "Only the nearest neighbours are listed, so longer bonds may be left out.", "The remaining notes are on the crystal's structure and ground state.", "The ground state's band edges weren't searched for again with spin–orbit coupling, so its gap with that may be too wide. The ground state's two gaps alone don't show whether spin–orbit coupling has inverted the bands.", "Without spin–orbit coupling, the gap in r²SCAN+rVV10 of a compound of Pb, Bi or Po can be far wider than the real one, as it is in PbTe and Bi₂Te₃.", "With spin–orbit coupling a gap in r²SCAN+rVV10 is usually too narrow, unless the bands are inverted, so it needn't be nearer the real one than the gap without."], "structure": {"cell": {"a": 11.912, "b": 4.034, "c": 12.282, "beta": 105.68}, "sites": [["Bi", "2e", 0.1757, 0.25, 0.4963], ["Sb", "2e", 0.3521, 0.25, 0.9323], ["Sb", "2e", 0.5865, 0.25, 0.6448], ["Sb", "2e", 0.9426, 0.25, 0.1678], ["Se", "2e", 0.1313, 0.25, 0.9836], ["Se", "2e", 0.2521, 0.25, 0.2946], ["Se", "2e", 0.5859, 0.25, 0.9066], ["Se", "2e", 0.6128, 0.25, 0.4397], ["Se", "2e", 0.7589, 0.25, 0.2428], ["Se", "2e", 0.975, 0.25, 0.6204]], "relaxed_in": "r²SCAN+rVV10", "starting_structure": "a calculated one from the Alexandria database"}, "values": {"host_band_gap_eV": 0.83, "stable_charges": [0, -1], "transition_levels": [{"charges": "0/-1", "above_valence_band_eV": 0.0, "below_conduction_band_eV": 0.83, "kind": "shallow acceptor"}], "formation_energy_with_fermi_level_at_valence_band_top_eV": {"+1": 0.76, "0": 0.44, "-1": 0.45}, "formation_energy_with_fermi_level_in_mid_gap_eV": 0.03, "growth_for_these_energies": {"favours_the_defect": "most", "chemical_potentials_from_elements_at_0_K_eV": {"Sn": -0.58, "Bi": -0.54}, "in_equilibrium_with": ["the phases into which the crystal would decompose, in its place", "solid Bi₂Se₃ from the Materials Project", "solid SnSe₂ from the Materials Project", "solid SnSe from the Materials Project"]}}, "ground_state": {"method": "r²SCAN+rVV10", "program": "our DFT code", "energy_above_hull_meV_per_atom": 23, "magnetic_order": "none"}, "notes_on_the_results": {"notes": ["Aligned by the mean electrostatic potential, HSE06's valence-band top lies 0.16 eV below r²SCAN+rVV10's, and its conduction-band bottom 0.12 eV above r²SCAN+rVV10's, whose gap is 0.55 eV with the supercell's settings. These values leave out spin–orbit coupling, which narrows the ground state's gap by 0.24 eV. Unless it is said below, a deep level stays put while those edges move, so its depth changes by that edge's shift.", "The level (0/−1) is shallow: no deeper state of its hole was found by a search that began in PBEsol, and a hydrogen-like model with a calculated band mass of 0.58 free-electron masses binds it by under 0.01 eV. No positive state was found to be stable in the gap (though the crossing (+1/−1) lies only 0.16 eV inside the valence band).", "At a charge of −1, it has 6 Se at 2.86 to 3.22 Å, where Bi had 6 Se at 2.82 to 3.16 Å.", "At a charge of +1 it or the atoms near it can rearrange, but the best such structure that was found misses being stable by 0.32 eV where it comes nearest: it has 8 Se at 2.83 to 3.40 Å, where Bi had 6 Se at 2.82 to 3.16 Å, and lies 0.7 Å off the site, and one Se atom has moved 1.0 Å off its site, and two Se have formed a bond of 2.40 Å.", "These energies put the crystal 23 meV per atom above its competing phases of other formulas, which is within the functional's error, so it is taken as level with them, which narrows the chemical potentials' range or fixes them.", "With the Fermi level less than 0.38 eV below the conduction-band bottom its energy is below zero, so it would form until it had pushed the Fermi level back."], "on_the_method": {"known_error": "Twenty donors' levels were 0.15 eV from measured ones on average, but the seven deeper than 0.1 eV were 0.4 off and the worst 1.4; formation energies were 0.5 eV off for Schottky and Frenkel pairs, nearly all in halides, and a like calculation of neutral oxygen vacancies was 0.8 eV off."}}, "run_times": {"this_property": ["Our DFT code, r²SCAN single point, 2 runs (20 atoms): 9 s (18 k-points) and 41 s (72 k-points) on 4 vCPUs.", "Our DFT code, r²SCAN single point with band energies, 2 runs (20 atoms, 48 k-points): 61 s (bands at 26 k-points) and 90 s (bands at 101 k-points) on 4 vCPUs (Intel Xeon 6975P-C).", "Our DFT code, r²SCAN single point with band energies (20 atoms, 48 k-points, bands at 53 k-points): 3 s on one H100 GPU.", "Our DFT code, HSE06 single point with band energies (20 atoms, 36 k-points, bands at 7 k-points): 2.4 h on 32 vCPUs (Intel Xeon).", "Our DFT code, r²SCAN single point with band energies (20 atoms, 36 k-points, bands at 4 k-points): 65 s on 4 vCPUs (Intel Xeon).", "Our DFT code, r²SCAN DFPT Γ-point phonons, permittivity and Born charges with their ground state (20 atoms, 48 k-points, 144-point k-mesh for the density and further k-points of its own for the field's response): 6.9 min on 16 vCPUs (AMD EPYC).", "Our DFT code, r²SCAN DFPT Γ-point phonons with their ground state (20 atoms, 180 k-points): 5.4 min on 16 vCPUs (AMD EPYC).", "pydefect, finite-size charge corrections, 9 runs: 1 to 2 s each on 4 vCPUs (AMD EPYC), summing to 15 s.", "Its runs, timed or not, include those on the perfect crystal, and any on an element, but not those behind its hull of competing phases."]}}